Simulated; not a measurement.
{"formula": "C12H9Br2NO2S", "space_group": "P-1", "property": "orbital make-up of the electronic states", "method": {"name": "r²SCAN+rVV10, with Löwdin's projections of the states", "program": "our DFT code", "known_error": "In our tests on 61 crystals, our DFT code and VASP agreed within 0.05 eV on a centre and 1 point on a share nine times in ten, but another choice of orbitals often changes a share by 10 to 60% of itself, and typically moves a centre by 0.1 eV, or by 0.3 for an early metal's d and 0.7 for a metal's p."}, "notes": ["Our DFT code projects the states on free atoms' orbitals, made orthogonal by Löwdin's method, and our own script averages over energy, so counts and shares are approximate.", "A shell's centre is the mean energy of the middle 80% of its filled states, over all its element's atoms, and its marks are the means around their 10% and 90% points. Its count includes its share of the bonds, so a formally empty shell has one too.", "Energies are from the valence-band top, and states are counted down to −12 eV. A shell may have gaps between its marks, so its centre is a mean and needn't be a level. Weight in a distant band can pull a mark far out, and the centre too.", "The shares of the highest filled and the lowest empty state are means over any states that are degenerate with them. Those within 0.3 eV can differ, since a flatter band nearby can outweigh that state.", "The rest of the states lies in shells that aren't named, such as most elements' outer s, or in no orbital, as between the atoms.", "These states are calculated without spin–orbit coupling, which would split Br 4p.", "The remaining notes are on the crystal's structure and ground state.", "In a crystal of molecules, the gap in r²SCAN+rVV10 was typically 35 to 45% narrower than by G₀W₀ in our tests."], "caution": "Some of these results are doubtful; see the notes after them.", "values": {"filled_shells": {"C 2p": {"electrons_per_atom": 2.8, "centre_eV": -4.79, "lower_mark_eV": -9.4, "upper_mark_eV": -1.0}, "H 1s": {"electrons_per_atom": 0.7, "centre_eV": -6.02, "lower_mark_eV": -10.0, "upper_mark_eV": -3.3}, "O 2p": {"electrons_per_atom": 4.8, "centre_eV": -3.87, "lower_mark_eV": -7.3, "upper_mark_eV": -2.3}, "N 2p": {"electrons_per_atom": 3.8, "centre_eV": -5.59, "lower_mark_eV": -10.3, "upper_mark_eV": -0.9}, "S 3p": {"electrons_per_atom": 1.5, "centre_eV": -7.7, "lower_mark_eV": -10.7, "upper_mark_eV": -4.5}, "Br 4p": {"electrons_per_atom": 5.0, "centre_eV": -2.4, "lower_mark_eV": -5.5, "upper_mark_eV": -0.9}}, "shares_within_0.3_eV_of_the_valence_band_top_percent": {"C 2p": 57, "Br 4p": 25, "N 2p": 15, "O 2p": 1, "the rest": 2}, "shares_within_0.3_eV_of_the_conduction_band_bottom_percent": {"C 2p": 80, "S 3p": 5, "O 2p": 4, "N 2p": 2, "the rest": 8}, "shares_of_the_highest_filled_state_percent": {"C 2p": 52, "Br 4p": 38, "N 2p": 8, "the rest": 1}, "shares_of_the_lowest_empty_state_percent": {"C 2p": 79, "S 3p": 6, "O 2p": 4, "N 2p": 2, "Br 4p": 1, "the rest": 8}}, "structure": {"cell": {"a": 7.776, "b": 8.35, "c": 10.303, "alpha": 78.63, "beta": 84.92, "gamma": 72.6}, "sites": [["C", "2i", 0.0389, 0.3763, 0.1688], ["C", "2i", 0.0826, 0.7714, 0.0122], ["C", "2i", 0.0998, 0.1798, 0.0132], ["C", "2i", 0.1432, 0.5766, 0.8576], ["C", "2i", 0.1584, 0.2556, 0.1028], ["C", "2i", 0.2034, 0.6494, 0.9483], ["C", "2i", 0.189, 0.9211, 0.6061], ["C", "2i", 0.2135, 0.0785, 0.5522], ["C", "2i", 0.249, 0.7923, 0.5314], ["C", "2i", 0.2966, 0.1105, 0.4297], ["C", "2i", 0.3283, 0.8225, 0.4064], ["C", "2i", 0.3542, 0.9819, 0.353], ["H", "2i", 0.0899, 0.4349, 0.2359], ["H", "2i", 0.1306, 0.8252, 0.0842], ["H", "2i", 0.1253, 0.898, 0.7028], ["H", "2i", 0.1963, 0.0878, 0.962], ["H", "2i", 0.2385, 0.4805, 0.8094], ["H", "2i", 0.232, 0.6674, 0.5697], ["H", "2i", 0.3203, 0.2328, 0.3941], ["H", "2i", 0.3448, 0.6102, 0.9704], ["H", "2i", 0.5313, 0.0864, 0.825], ["O", "2i", 0.4228, 0.3206, 0.1985], ["O", "2i", 0.4896, 0.1699, 0.0075], ["N", "2i", 0.439, 0.0103, 0.2279], ["S", "2i", 0.3905, 0.1995, 0.1294], ["Br", "2i", 0.1304, 0.2596, 0.6493], ["Br", "2i", 0.3985, 0.6414, 0.3093]], "relaxed_in": "r²SCAN+rVV10", "starting_structure": "a measured one from the Crystallography Open Database"}, "ground_state": {"method": "r²SCAN+rVV10", "program": "our DFT code", "energy_above_hull_meV_per_atom": 306, "magnetic_order": "none"}, "notes_on_the_results": {"notes": ["What a shell has below the lowest energy that is counted, as in the 2s bands of N, O and F, is left out, so its count can be short. That limit may run through a band here, so the marks and centres of H 1s, N 2p and S 3p may depend on it.", "The remaining notes are on the crystal's structure and ground state.", "Its volume ends 7% smaller than in the measured structure from which it began. The calculation leaves out thermal and zero-point expansion."]}, "run_times": {"this_property": ["Our DFT code, r²SCAN+rVV10 single point with density of states (54 atoms, 48 k-points, 336-point k-mesh for the density of states): 2.2 min on 16 vCPUs (AMD EPYC)."]}}